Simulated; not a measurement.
{"formula": "Rb3TlCl6", "space_group": "P2_1/c", "property": "band gap under pressure", "method": {"name": "r²SCAN+rVV10, from cells of slightly less and more volume with the shape and atoms relaxed, at 0 K", "program": "dft", "known_error": "In our tests of r²SCAN on nine mostly stiff crystals without moments, the gap's dE/d ln V was on average 1.0 eV from the measured one and its dE/dP 7 meV per GPa, though a soft crystal's error per GPa can be many times that."}, "notes": ["The slopes leave out spin–orbit coupling, which can change them.", "The remaining notes are on the crystal's structure and ground state.", "The gap of a halide in r²SCAN+rVV10 is typically 25 to 35% too narrow, by our tests."], "caution": "Some of these results are doubtful; see the notes after them.", "values": {"gap_slope_with_pressure_meV_per_GPa": 12.8, "gap_slope_with_log_volume_eV": -0.25, "least_direct_gap_slope_with_log_volume_eV": -0.25, "hydrostatic_bulk_modulus_GPa": 19.1}, "structure": {"cell": {"a": 13.186, "b": 7.868, "c": 12.403, "beta": 107.83}, "sites": [["Rb", "4e", 0.0952, 0.0486, 0.3588], ["Rb", "4e", 0.316, 0.5642, 0.2623], ["Rb", "4e", 0.3176, 0.0697, 0.1166], ["Tl", "2a", 0, 0, 0], ["Tl", "2d", 0.5, 0, 0.5], ["Cl", "4e", 0.099, 0.2227, 0.6076], ["Cl", "4e", 0.1228, 0.4985, 0.376], ["Cl", "4e", 0.1276, 0.6907, 0.6509], ["Cl", "4e", 0.3464, 0.7012, 0.0064], ["Cl", "4e", 0.348, 0.2086, 0.3932], ["Cl", "4e", 0.4987, 0.6404, 0.8075]], "relaxed_in": "r²SCAN+rVV10", "starting_structure": "a measured one from the Crystallography Open Database"}, "ground_state": {"method": "r²SCAN+rVV10", "program": "dft", "energy_above_hull_meV_per_atom": 0, "band_gap_eV": 2.77, "band_gap_with_spin_orbit_eV": 2.78, "magnetic_order": "none"}, "notes_on_the_results": {"notes": ["With 2% less and more volume (steps of 0.02 in ln V), and the shape and atoms relaxed, the pressure changes by +0.40 and −0.36 GPa, which is a bulk modulus of 19.1 GPa. Each 1% of volume changes a by 0.23%, b by 0.37% and c by 0.40%, and the angles too.", "The r²SCAN+rVV10 gap changes by +4 meV when squeezed and by −6 meV when stretched, so dE/d ln V is −0.25 eV and dE/dP is 12.8 meV per GPa.", "The gap stays direct, so the least direct gap has nearly the same slope.", "A slope of under 1 eV in the volume is within the method's error, so even its sign is unsure."]}, "run_times": {"this_property": ["r²SCAN+rVV10 relaxation in a fixed cell, 7 runs (40 atoms, 36 k-points): from 26 s (3 steps) to 89 s (4 steps) on 16 vCPUs, summing to 5.8 min.", "r²SCAN+rVV10 single point with band energies, 3 runs (40 atoms, 12 k-points): from 17 s (bands at 10 k-points) to 36 s (bands at 32 k-points) on 16 vCPUs (Intel Xeon), summing to 84 s.", "Together these used 1.9 vCPU-hours."]}}